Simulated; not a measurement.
{"formula": "Li2VF6", "space_group": "P4_2/mnm", "property": "relaxed structure and formation energy", "method": {"name": "r²SCAN+U (U = 1 eV on V)", "program": "dft", "known_error": "On oxides and halides with a U in our tests, it missed measured formation enthalpies by 0.03 eV per atom and volumes by 1% on average. Its competing phases and elements may have used any of our builds. Put on one zero, their energies agreed within 0.13 meV per atom in nine of ten, but about one magnetic run in fifty ended in another state."}, "notes": ["A learned potential took the relaxation's first steps, and DFT finished it. No distortion of lower symmetry was looked for, except any that an order of spins or orbitals brings, so the crystal may be unstable against one.", "The hull is built from a list of measured and predicted phases of these elements, in the same method. Most of those were relaxed by a learned potential and then loosely by DFT, which in a few left the potential's cell as it was.", "The energies of the metals with a U, and of O₂, F₂ and Cl₂, each have a shift that is fitted to measured formation enthalpies.", "In our tests on fluorides of Cr and Co, the method favoured the metal's higher valence by about 0.2 eV per metal atom, which bears on the energy above the hull.", "A label such as F1 counts that element's sites, in the structure's order.", "The formation energy is relative to bcc Li, V's fitted energy and F₂'s fitted energy.", "In our tests on five chlorides and bromides, the gap in r²SCAN with a U was up to 1.5 eV too narrow. We have tested no fluoride, whose gap may be several eV too narrow.", "r²SCAN+U can choose the wrong magnetic order, or give one to a crystal that really has none.", "A U can give moments to a compound with one d electron that really has none, as it does the metal SrVO₃, and VO₂, whose ions really pair."], "caution": "Some of these results are doubtful; see the notes after them.", "values": {"formation_energy_eV_per_atom": -3.145, "energy_above_hull_meV_per_atom": 0, "band_gap_eV": 1.47, "gap_is_direct": false, "least_direct_gap_eV": 1.51, "density_g_per_cm3": 3.19, "volume_Å3_per_atom": 10.33, "magnetic_order": "ferromagnetic", "kind_of_order_is_decided_in_this_method": false, "net_moment_μB_per_formula_unit": 1.0, "dimensions_of_bonding": 3, "is_polar": false, "nearest_neighbours_Å": {"V–F": 1.81, "Li–F": 1.97}, "neighbours": {"Li": "6 F (2 at 1.97, 2 at 2.02 and 2 at 2.06 Å) [LiF₆ octahedron, angles 77 to 98°]", "V": "6 F (2 at 1.81 and 4 at 1.87 Å) [VF₆ octahedron, angles 85 to 95°]", "F1": "1 V at 1.81 Å and 2 Li at 2.06 Å", "F2": "1 V at 1.87 Å and 2 Li at 1.97 and 2.02 Å"}, "shortest_distances_of_other_pairs_Å": {"Li–V": 2.96, "Li–Li": 3.0}, "lowest_mixture_of_other_formulas": [{"formula": "LiVF5", "space_group": "Pnma", "share_of_atoms": 0.778, "formation_energy_eV_per_atom": -3.088, "structure_is_from": "the Materials Project"}, {"formula": "LiF", "space_group": "Fm-3m", "share_of_atoms": 0.222, "formation_energy_eV_per_atom": -3.182, "structure_is_from": "the Materials Project"}], "energy_above_that_mixture_meV_per_atom": -37}, "structure": {"cell": {"a": 4.566, "c": 8.921}, "sites": [["Li", "4e", 0, 0, 0.3321], ["V", "2a", 0, 0, 0], ["F", "4f", 0.2809, 0.2809, 0], ["F", "8j", 0.305, 0.305, 0.3453]], "relaxed_in": "r²SCAN+U (U = 1 eV on V)", "before_relaxation": {"source": "a calculated one from the Materials Project", "space_group": "P4_2/mnm", "cell": {"a": 4.549, "c": 8.866}, "sites": [["Li", "4e", 0, 0, 0.3327], ["V", "2a", 0, 0, 0], ["F", "4f", 0.2832, 0.2832, 0], ["F", "8j", 0.3039, 0.3039, 0.344]]}}, "notes_on_the_results": {"notes": ["The lowest orders that were compared lie within 1 meV per magnetic atom of each other, so in this method the crystal would order only below about 10 K, if at all, unless other pairs of spins couple more strongly.", "Through its 6 F, Li shares edges with 1 Li and 1 V, and corners with 4 Li (Li–F–Li 125°) and 4 V. Through its 6 F, V shares edges with 2 Li, and corners with 8 Li.", "Another structure of this formula, one from the Materials Project in space group P-31m, lies 10 meV per atom above the crystal.", "The relaxed crystal is itself among the listed phases, one from the Materials Project, and the Materials Project or the COD lists a sample in its space group.", "The magnetic order is undecided, since the lowest states are too close to rank with confidence.", "Occupations of the d shells' natural orbitals, out of 1 for each spin, with U = 1 eV on V: V, majority 0.99, 0.31, 0.26, 0.19 × 2 and minority 0.27, 0.26, 0.16 × 2, 0.11.", "The electrons with a U may settle in several states, and this is the lowest that a search found in this cell.", "The band gap is indirect, from Γ to M. Both edges of the gap belong to the majority spin. The least direct gap within one spin lies at A."]}, "run_times": {"relaxation_and_ground_state": ["r²SCAN+U single point, 11 runs: from 6 s (18 atoms, 75 k-points, spin-polarised) to 21 s (18 atoms, 192 k-points, spin-polarised) on 4 vCPUs, summing to 2.2 min.", "r²SCAN+U single point, 2 runs (36 atoms, 32 k-points, spin-polarised, light settings): 7 to 8 s each on 16 vCPUs (AMD EPYC).", "r²SCAN+U search for the lowest filling of the orbitals, 2 runs (18 atoms, 18 k-points, spin-polarised, light settings): 7 to 61 s each on 4 vCPUs (Intel Xeon).", "r²SCAN+U relaxation (18 atoms, 75 k-points, spin-polarised, 7 steps): 36 s on 4 vCPUs (AMD EPYC 7R43).", "r²SCAN+U single point with band energies (18 atoms, 192 k-points, bands at 58 k-points, spin-polarised): 3 s on one H100 GPU.", "r²SCAN+U single point with band energies (18 atoms, 192 k-points, bands at 15 k-points, spin-polarised): 31 s on 4 vCPUs (Intel Xeon Platinum 8259CL).", "Together these used 22 vCPU-minutes and 3 s of an H100."]}}